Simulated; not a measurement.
{"formula": "Zn2Ga6Sn", "space_group": "C2/m", "property": "optical response and colour of a metal", "method": {"name": "r²SCAN", "program": "dft", "known_error": "In our tests on 21 metals, its reflectance near 633 nm missed the measured one by 4 percentage points in the median, but by 19 to 28 in copper, TiN and AuAl₂, and in an earlier test by 38 in VN."}, "notes": ["The spectrum is that of independent particles, without local fields or spin–orbit coupling. The free electrons' damping isn't calculated, but taken as 0.1 eV. The transitions between bands are smeared by 0.1 eV, and their lifetimes, which would smooth peaks and dips, are left out.", "A reflectance is a flat surface's at normal incidence, and the colour is that of its mirror reflection in daylight. They and ε are means over polarisations. The film is free-standing and has that mean ε, and the sunlight is AM1.5G. The sphere is far smaller than the wavelength, and a value for a range is a mean over photon energy.", "The lowest plasmon is taken as the first energy at which ε₁ rises through zero with an ε₂ under 2, or under 5 if that zero is sharp. The strongest peak of energy loss can lie far higher. Over 8 eV ε₁ often grazes zero, so the plasmon can be many eV wide, and another zero could have counted. Its energy hasn't been tested against measurement.", "The remaining notes are on the crystal's structure and ground state.", "r²SCAN puts grey tin, the reference for Sn, about 0.1 eV per atom too far below white tin, the metal (against the real difference in Mehl et al., arXiv:2010.07168). So a metal's formation energy can be about 0.1 eV too high for each Sn atom, as our fit to measured intermetallics also finds, with a wide scatter. That changes its energy above the hull only where elemental Sn is a competing phase."], "values": {"unscreened_plasma_energy_of_free_electrons_eV": 7.62, "least_unscreened_plasma_energy_over_polarisations_eV": 7.37, "polarisation_of_plasmon_and_onset": "none, as they are those of the mean ε", "lowest_plasmon_eV": 13.73, "interband_onset_eV": null, "reflectance_percent": {"450 nm": 83, "550 nm": 82, "633 nm": 83, "650 nm": 83}, "permittivity_at_633_nm": {"ε1": -39, "ε2": 33}, "interband_ε2": {"0.5 eV": 174, "0.75 eV": 104, "1 eV": 74, "1.25 eV": 73, "1.5 eV": 56, "2 eV": 30, "3 eV": 10, "5 eV": 2.4}, "plasmonic_quality_−ε1/ε2_at_633_nm": 1.2, "colour_CIELAB": {"L*": 93, "a*": 1, "b*": -1, "C*": 1}, "sunlight_absorbed_by_an_opaque_piece_percent": 16, "daylight_through_a_10_nm_film_percent": 10, "width_of_hyperbolic_range_eV": 0.0, "absorption_of_a_small_sphere_in_water_um2_per_um3": {"400 to 700 nm": 5.0, "700 to 1350 nm": 1.5}, "mean_interband_ε2_from_800_to_2500_nm": 88}, "structure": {"cell": {"a": 4.218, "b": 12.578, "c": 6.494, "beta": 104.21}, "sites": [["Zn", "4g", 0, 0.1796, 0], ["Ga", "4i", 0.3072, 0, 0.134], ["Ga", "8j", 0.0736, 0.3203, 0.3151], ["Sn", "2c", 0, 0, 0.5]], "relaxed_in": "r²SCAN", "starting_structure": "a calculated one from the Alexandria database"}, "ground_state": {"method": "r²SCAN", "program": "dft", "energy_above_hull_meV_per_atom": 85, "magnetic_order": "none"}, "notes_on_the_results": {"notes": ["The free electrons' plasma energy is 7.62 eV (7.9 at 41° from c, 7.6 at 27° from a and 7.4 along b). With the transitions between bands, the lowest plasmon lies at 13.73 eV, where the mean ε₁ rises through zero and ε₂, with the free electrons' part, is 0.23.", "The mean ε₂ of the transitions between bands is already over 1 at 0.3 eV, the lowest energy that is looked at, so no onset is given. A clear window, in which it stays under 1 just above the plasmon, is looked for only where the plasmon lies under 5 eV.", "At 633 nm, depending on the polarisation, the reflectance runs from 81 to 85%, a contrast of 3 points by the unrounded values.", "The absorption of a small sphere of it in water has no strong, clear peak between 0.5 and 5 eV, but rises to 51 μm² per μm³ by 5 eV. The sphere's plasmon needs ε₁ near −3.5 and a small ε₂."]}, "run_times": {"this_property": ["r²SCAN single point with independent-particle optics (9 atoms, 375 k-points, 109 bands, k·p interpolation between the k-points): 2.3 min on 4 vCPUs (AMD EPYC)."]}}